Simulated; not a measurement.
{"film": "amorphous In–Ga–Zn oxide (In:Ga:Zn = 3:1:1)", "defect": "one H in an oxygen vacancy", "method": "Plane-wave PAW DFT in VASP 6.6.1, with the potentials In_d, Ga_d_GW, Zn, O and H, at 450 eV, in a periodic amorphous cell of about 72 metal atoms, made self-consistent at the one k-point (¼, ¼, ¼). Each run begins with a rough one in PBEsol, which in a charged cell gives a BRMIX warning, as it starts from neutral atoms. Every run is a single point at a structure that r²SCAN relaxed in our DFT code, in a cell that a learned potential had quenched. A defect's structure is a minimum from a search about one site. It needn't be the lowest there, nor its charge the stable one. The cell has one defect for about 100 O, and a uniform background cancels any charge. Its O are matched to the perfect film's by the least movement, which also names any vacant site, and a distance from the defect is from the nearest of that site and its H. r²SCAN and LAK are meta-GGAs, and HSE06 is a screened hybrid. A quadrupole coupling, as NMR sees it, is C_Q = eQV_zz/h, where V_zz is the largest principal value in size of the electric field gradient at the nucleus, with the atoms at rest and no spin. η is that tensor's asymmetry, from 0 to 1, and near 1 the sign of C_Q means little. Q is 2.85783 for ²H, −25.58 for ¹⁷O, 772 for ¹¹⁵In, 107 for ⁷¹Ga and 122 for ⁶⁷Zn, in mb (Pyykkö, Mol. Phys. 116, 1328, 2018), the last good to 8%. The cores are frozen, so their polarisation is left out. The atoms described are any H, any hydroxyl's O, the nearest metal to any H on metal and, where electrons are trapped, the nearby metal or pair of metals whose spheres gain most s electrons in r²SCAN. Beside an H, those must also match the metals that hold the electrons in our DFT code. If that leaves no O or no metal, the most changed one is added, which is that within 4 Å whose 1s level the defect moves most, up or down. In, Ga and Zn count as bonded to O within 2.65, 2.35 and 2.5 Å, and to H within 2.45, 2.2 and 2.25, and H to O within 1.3.", "film's_making": "The film is modelled by 8 cubic, periodic and stoichiometric cells of 168 atoms, with no surface and no hydrogen of their own. A learned potential cooled each from a melt, at 10 K/ps from 1,900 to 700 K, at no pressure. r²SCAN relaxed the cells to zero pressure, though a cube keeps a shear stress of about 1 GPa, and aged them: it put a vacancy (neutral, and +2) or a proton at each O, or a hydride beside each metal atom, relaxed, undid that and relaxed again, and kept any form that was over 0.04 eV lower with no O–O or metal–metal bond. A wider search can still find lower ones. A sputtered or ALD film isn't made so, and its structure may differ.", "known_errors": "Against PySCF's r²SCAN with all electrons in 11 small molecules, the gradients at In, Ga and Zn were on average 10 to 12% too small with the usual potentials, and 2 to 4% with semicore ones, which free the next s and p shells. With either they were about 4% too small at O, and 3% too large at H. In four cells of amorphous InGaZnO₄, semicore potentials raised In's by 10%, Ga's by 9% and Zn's by 4%. No value here is corrected for that. In five defects' cells with the usual potentials, a cutoff of 600 eV or four k-points moved an element's in r²SCAN by under 1% on average. No larger cell was tried, and no second code has repeated a film.", "lab_check": "Against seven measured couplings of Zn, Ga and O in crystalline oxides and hydroxides, r²SCAN's median miss was 20%, which misses our bar of 15%, LAK's 20% and HSE06's 18%. r²SCAN's were 20 to 26% too small at three Ga, 43% at the one Zn, and up to 17% too large at three O. With semicore potentials, which we tried afterwards, its median miss was 18%. We found none at In or H, or in a film.", "series": "Quadrupole couplings: single H atoms in oxygen vacancies in amorphous In–Ga–Zn oxide (In:Ga:Zn = 3:1:1)", "cell": {"name": "cell 7, site 151", "atoms_with_no_defect": "In42 Ga14 Zn14 O98", "side_Å": 12.91, "film's_density_g/cm³": 6.27}, "charge": "−1", "hydrogen_is": "H on metal", "metals_about_the_vacant_site_in_the_perfect_film": "In4", "atoms_within_4_Å_of_the_defect_or_described_below,_by_their_numbers_in_this_cell,_xyz_in_Å": "the vacant site: -0.54 -0.20 0.13; H 167: 0.00 0.00 0.00; In 5: 0.62 -0.18 -1.62; In 11: -1.19 -1.21 1.85; In 20: 1.89 -0.11 1.48; O 150: -2.24 -1.95 0.13; In 26: -1.48 1.64 1.49; In 7: -2.97 -0.34 -0.86; O 156: 0.82 -1.79 1.80; O 80: -1.46 0.48 -2.32; O 106: 0.66 1.54 2.16; O 144: 2.53 -0.97 -0.51; O 139: -0.34 2.78 -0.07; O 153: -3.29 1.19 0.46; O 142: 1.43 1.53 -2.45; Zn 69: -0.90 2.55 -1.95; O 145: 0.81 -1.96 -2.67; O 85: 3.04 1.48 0.59; In 31: 1.60 3.11 0.94; In 29: 2.15 -2.97 -1.21", "about_this_form": ["A wider search in r²SCAN has since found a lower form at this site and charge.", "In r²SCAN this form's highest filled level lies over the conduction edge or within 0.3 eV of it, so in a larger cell the band may take its electrons.", "Its H is bonded as at charge +1, and metals nearby trap the two further electrons. Except in Ga-rich films with no In, such forms nearly always lie over their site's form at +1 in HSE06, even with the Fermi level at the conduction edge."], "nuclei": [{"nucleus": "²H of atom 167", "is": "an H on metal", "neighbours_(and_how_many_O_each_metal_has)": "In at 1.75 Å (4 O), In at 2.40 Å (5 O); nearest O at 2.67 and 2.73 Å", "C_Q_MHz": {"r²SCAN": 0.057, "LAK": 0.06, "HSE06": 0.057}, "η": {"r²SCAN": 0.21, "LAK": 0.21, "HSE06": 0.21}}, {"nucleus": "¹⁷O of atom 106", "is": "the most changed O within 4 Å", "neighbours_(and_how_many_O_each_metal_has)": "In at 2.12 Å (5 O), In at 2.16 Å (5 O), In at 2.20 Å (6 O), In at 2.24 Å (5 O)", "from_the_defect_Å": 2.73, "in_the_perfect_film": "In at 2.12 Å (6 O), In at 2.12 Å (5 O), In at 2.13 Å (5 O), In at 2.26 Å (6 O)", "moved_from_there_Å": 0.1, "in_the_perfect_film_in_r²SCAN": {"C_Q_MHz": 2.8, "η": 0.53}, "C_Q_MHz": {"r²SCAN": -2.88, "LAK": -2.72, "HSE06": -3.12}, "η": {"r²SCAN": 0.53, "LAK": 0.48, "HSE06": 0.45}}, {"nucleus": "¹¹⁵In of atom 5", "is": "the nearest metal to an H on metal", "neighbours": "O at 2.06, 2.08, 2.29 and 2.35 Å; H at 1.75 Å; nearest metal Zn at 3.14 Å", "from_the_defect_Å": 1.75, "in_the_perfect_film": "O at 2.06, 2.09, 2.12, 2.23 and 2.26 Å; nearest metal Zn at 3.12 Å", "moved_from_there_Å": 0.1, "in_the_perfect_film_in_r²SCAN": {"C_Q_MHz": -119, "η": 0.98}, "C_Q_MHz": {"r²SCAN": 275, "LAK": 274, "HSE06": 291}, "η": {"r²SCAN": 0.96, "LAK": 0.94, "HSE06": 0.94}}, {"nucleus": "¹¹⁵In of atom 11", "is": "a metal with a share of the trapped electrons", "neighbours": "O at 2.09, 2.14 and 2.15 Å; nearest metal In at 2.89 Å", "from_the_defect_Å": 2.1, "in_the_perfect_film": "O at 2.02, 2.03, 2.14, 2.14 and 2.24 Å; nearest metal In at 3.20 Å", "moved_from_there_Å": 1.49, "s_electrons_gained_in_r²SCAN": 0.17, "in_the_perfect_film_in_r²SCAN": {"C_Q_MHz": -344, "η": 0.21}, "C_Q_MHz": {"r²SCAN": 305, "LAK": -322, "HSE06": -334}, "η": {"r²SCAN": 1.0, "LAK": 0.93, "HSE06": 0.94}}, {"nucleus": "¹¹⁵In of atom 26", "is": "a metal with a share of the trapped electrons", "neighbours": "O at 2.13, 2.24, 2.25, 2.26 and 2.31 Å; nearest metal In at 2.89 Å", "from_the_defect_Å": 2.47, "in_the_perfect_film": "O at 2.05, 2.12, 2.18, 2.27, 2.33 and 2.34 Å; nearest metal In at 3.19 Å", "moved_from_there_Å": 0.2, "s_electrons_gained_in_r²SCAN": 0.07, "in_the_perfect_film_in_r²SCAN": {"C_Q_MHz": -297, "η": 0.08}, "C_Q_MHz": {"r²SCAN": 177, "LAK": 182, "HSE06": 189}, "η": {"r²SCAN": 0.29, "LAK": 0.18, "HSE06": 0.22}}], "other_atoms_within_4_Å": {"columns": "the atom (and its neighbours), its distance from the defect in Å, C_Q in MHz in the perfect film in r²SCAN, the same here in r²SCAN, LAK and HSE06, and η here in r²SCAN", "rows": ["In 20 (5 O and 1 H, was 5 O) 2.40 -236 -248 -248 -262 0.74", "O 150 (In2Ga) 2.44 5.36 4.95 4.59 5.21 0.43", "In 7 (5 O, was 6 O) 2.63 207 228 226 238 0.58", "O 156 (In3) 2.67 5.25 4.62 4.21 4.84 0.59", "O 80 (In3Zn) 2.70 2.15 2.32 2.20 2.47 0.28", "O 144 (In4) 2.76 2.55 -2.82 -2.62 -3.03 0.70", "O 139 (In3Zn) 2.80 -1.68 -1.67 -1.61 -1.70 0.52", "O 153 (In3Zn, was In3) 3.10 5.78 4.41 4.14 4.65 0.77", "O 142 (InGaZn) 3.22 4.17 4.52 4.34 4.66 0.47", "Zn 69 (4 O) 3.33 14.3 15.4 15.8 15.9 0.56", "O 145 (In4) 3.41 -1.83 -2.45 -2.24 -2.61 0.13", "O 85 (In3GaZn) 3.43 1.42 1.59 1.57 1.61 0.42", "In 31 (6 O) 3.62 -139 -143 -142 -151 0.38", "In 29 (5 O, was 6 O) 3.86 215 -191 -190 -205 0.98"]}, "run_times": ["r²SCAN ground state, with core levels and field gradients, in VASP, 2 runs (168 atoms): 570 to 625 s each on 16 vCPUs (Intel Xeon).", "LAK ground state, with core levels and field gradients, in VASP (168 atoms): 1,557 s on 16 vCPUs (AMD EPYC).", "HSE06 ground state, with core levels and field gradients, in VASP (168 atoms): 3,338 s on 16 vCPUs (AMD EPYC)."]}